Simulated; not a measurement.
{"formula": "BeSb2", "space_group": "C2/c", "property": "spin–orbit splittings at the band edges", "method": {"name": "r²SCAN with spin–orbit coupling", "program": "dft", "known_error": "In our tests on 11 semiconductors with no atom heavier than tellurium, r²SCAN's split-off energies were typically 5% under the measured ones (in Carrier and Wei, arXiv:cond-mat/0403409), while its gaps are usually too narrow, and its spin splittings have had only one test against measurement (Sakano et al., arXiv:1205.3005)."}, "notes": ["The bands, and so the gap, were made self-consistent with spin–orbit coupling, with no atom moved.", "The crystal has an inversion, which with time reversal keeps every level twofold, so no band's spins are split.", "Coordinates of k are in the reciprocal axes of the conventional cell.", "The remaining notes are on the crystal's structure and ground state.", "The ground state's two gaps alone don't show whether spin–orbit coupling has inverted the bands.", "With spin–orbit coupling a gap in r²SCAN+rVV10 is usually too narrow, unless the bands are inverted, so it needn't be nearer the real one than the gap without."], "caution": "Some of these results are doubtful; see the notes after them.", "values": {"r²SCAN_gap_without_the_coupling_eV": 0.32, "r²SCAN_gap_with_the_coupling_eV": 0.14, "valence_top_at": "Γ", "conduction_bottom_at": "near k = (0, 0.37, 0)", "valence_spin_splitting_meV": 0, "valence_spin_splitting_coefficient_α_eV_Å": 0, "conduction_spin_splitting_meV": 0, "conduction_spin_splitting_coefficient_α_eV_Å": 0}, "structure": {"cell": {"a": 11.875, "b": 11.871, "c": 9.287, "beta": 108.6}, "sites": [["Be", "8f", 0.082, 0.1866, 0.0787], ["Be", "8f", 0.1683, 0.4377, 0.4183], ["Sb", "4e", 0, 0.0816, 0.25], ["Sb", "4e", 0, 0.5428, 0.25], ["Sb", "8f", 0.0786, 0.3123, 0.5604], ["Sb", "8f", 0.1726, 0.0617, 0.9423], ["Sb", "8f", 0.2299, 0.3127, 0.2469]], "relaxed_in": "r²SCAN+rVV10", "starting_structure": "a guess, made by putting other elements into another crystal's structure, and relaxing or resizing it with learned potentials"}, "ground_state": {"method": "r²SCAN+rVV10", "program": "dft", "energy_above_hull_meV_per_atom": 7, "magnetic_order": "none"}, "notes_on_the_results": {"notes": ["In so narrow a gap the coupling may have inverted the bands, which this calculation doesn't check.", "Without the coupling, the valence edge at Γ has three levels within 392 meV. With it, the second pair of levels there lies 231 meV lower than the first, and the third 777 meV lower. The closest fit to one threefold level has a split-off energy of 565 meV. That doesn't count as a value, since levels so far apart may be unrelated, and fit by chance.", "Without the coupling, the conduction edge isn't a threefold level that lies clear of the other bands, so it gets no split-off energy.", "The remaining notes are on the crystal's structure and ground state.", "In r²SCAN+rVV10, a gap as narrow as this crystal's is often half the real one, or less."]}, "run_times": {"this_property": ["r²SCAN single point (24 atoms, 18 k-points): 20 s on 4 vCPUs (AMD EPYC).", "r²SCAN single point (24 atoms, 75 k-points): 14 s on 16 vCPUs (AMD EPYC).", "r²SCAN single point with band energies, 5 runs (24 atoms, 45 k-points): from 10 s (bands at 9 k-points) to 29 s (bands at 107 k-points) on 16 vCPUs (AMD EPYC), summing to 80 s.", "r²SCAN+SOC single point with band energies (24 atoms, 32 k-points, with a search for the band edges over many further k-points): 40 s on 16 vCPUs (AMD EPYC).", "Together these used 37 vCPU-minutes."]}}